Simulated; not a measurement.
{"formula": "HfZrCo2", "space_group": "P4/mmm", "property": "magnetic ground state among collinear orders", "method": {"name": "r²SCAN", "program": "dft", "known_error": "On metals of V to Ni other than oxides and halides in our tests, it told rightly whether a magnet has a net moment or is an antiferromagnet in 82 of 96, made strong magnets' net moments 14% too large on average, and gave moments to 13 of 22 that have no magnetic order. Its competing phases and elements may have used any of our builds. Put on one zero, their energies agreed within 0.13 meV per atom in nine of ten, but about one magnetic run in fifty ended in another state."}, "notes": ["The moments are spins alone, and a site's is that within a sphere whose radius is about 0.4 of its atom's shortest bond.", "The values with spin–orbit coupling rest on a further run, with no atom moved and the spins started along c. All the others leave it out.", "The polarisation is averaged over about 0.1 eV.", "Moments that are too large can reverse the polarisation's sign, as they do in iron.", "r²SCAN puts the magnetic metals Cr, Fe and Co too low in energy beside many of their compounds, so one that has been made can seem unstable, most of all where that element is among its competing phases.", "In our tests r²SCAN made most magnetic metals' net moments too large, a few by over half. A weak moment can be several times too large, and even a large one may not be real."], "caution": "Some of these results are doubtful; see the notes after them.", "values": {"magnetic_order": "ferromagnetic", "kind_of_order_is_decided_in_this_method": true, "net_moment_μB_per_formula_unit": 1.95, "magnetisation_T": 0.35, "site_moments_μB": {"Hf": -0.2, "Zr": -0.21, "Co": 1.47}, "spin_polarisation_at_fermi_level_percent": 59, "with_spin_orbit": {"sizes_of_spin_moments_μB": {"Hf": 0.19, "Zr": 0.2, "Co": 1.47}, "net_spin_moment_μB_per_formula_unit": 1.96}, "without_it_on_the_same_k_points": {"sizes_of_spin_moments_μB": {"Hf": 0.2, "Zr": 0.21, "Co": 1.47}, "net_spin_moment_μB_per_formula_unit": 1.95}, "list_of_orders": [{"order": "parallel spins", "energy_meV_per_magnetic_atom": 0}, {"order": "spins opposed in 1/6 of the Co–Co pairs at 3.19 Å and 1/3 at 4.51 Å", "energy_meV_per_magnetic_atom": 30}, {"order": "spins opposed in 1/3 of the Co–Co pairs at 3.19 Å and half at 4.51 Å", "energy_meV_per_magnetic_atom": 76}, {"order": "spins opposed in 1/3 of the Co–Co pairs at 3.19 Å and 2/3 at 4.51 Å", "energy_meV_per_magnetic_atom": 90}, {"order": "spins opposed in all of the Co–Co pairs at 3.19 Å and none at 4.51 Å", "energy_meV_per_magnetic_atom": 152}]}, "structure": {"cell": {"a": 4.511, "c": 3.188}, "sites": [["Hf", "1a", 0, 0, 0], ["Zr", "1c", 0.5, 0.5, 0], ["Co", "2e", 0, 0.5, 0.5]], "relaxed_in": "r²SCAN", "starting_structure": "a calculated one from the Alexandria database"}, "ground_state": {"method": "r²SCAN", "program": "dft", "energy_above_hull_meV_per_atom": 3}, "notes_on_the_results": {"notes": ["By their coarse meshes of k-points, the list's energies can be several meV off.", "This is the lowest state found from 11 collinear starts. The list's distances and energies, per Co, are from rougher runs with fewer k-points, on the structure relaxed from parallel spins. With the two compared states relaxed and with the full k-points, the best other state lies 26 meV per Co higher. The best other state turns over less often than the simplest orders do, as with two layers up and two down, or unevenly, as with one spin in four. Against parallel spins, the lowest of the simplest lies at +90 meV per Co with the full k-points. The list leaves out further states, from +84 up."]}}